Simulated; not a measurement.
{"formula": "Sr2CuTeO6", "space_group": "I4/m", "property": "lattice thermal conductivity", "of": {"temperature_K": 600}, "method": {"name": "the phonons' Boltzmann equation with three-phonon, four-phonon and isotope scattering but none by spins, and wave-like tunnelling between branches, on forces from r²SCAN", "program": "The DFT code, phono3py 4.13 and FourPhonon 1.3, with our own scripts for the force constants", "known_error": "In our tests near 300 K, some in PBEsol, crystals that were too anharmonic for this method or had imaginary modes came out at 0.3 to 4 times the measured value."}, "notes": ["An element's sites are numbered in the order in which the structure lists them.", "Wavevectors q are in the reciprocal axes of the conventional cell.", "The values leave out spin–orbit coupling.", "The remaining notes are on the crystal's structure and ground state.", "r²SCAN can choose the wrong magnetic order, or give one to a crystal that really has none."], "caution": "Some of these results are doubtful; see the notes after them.", "structure": {"cell": {"a": 5.415, "c": 8.564}, "sites": [["Sr", "4d", 0, 0.5, 0.25], ["Cu", "2a", 0, 0, 0], ["Te", "2b", 0, 0, 0.5], ["O", "4e", 0, 0, 0.2762], ["O", "8h", 0.2017, 0.3025, 0]], "relaxed_in": "r²SCAN", "starting_structure": "a measured one from the Crystallography Open Database"}, "values": {"conductivity_W_per_m_K": null}, "ground_state": {"method": "r²SCAN", "program": "dft", "energy_above_hull_meV_per_atom": 0, "magnetic_order": "antiferromagnetic"}, "notes_on_the_results": {"notes": ["The conductivity isn't settled, since at 600 K the calculated widths of its phonons are on average 9.5% of their frequencies, and we trust this perturbation theory only up to 8%. The fitted force constants give no imaginary phonon.", "The solution itself came to 1.59 W/(m K), as a mean over directions. That and the figures below may be far off, and count as no values. In our tests, crystals that were too anharmonic mostly came out at 0.4 to 0.9 times their measured conductivities, but CuI at 4 times. The force constants were fitted to the forces in 64 randomly displaced supercells, with Born charges found by perturbation theory with PBEsol+U, on the crystal as relaxed in that, with a U of 7 eV on Cu.", "By direction, the solution came to 1.71 W/(m K) in the plane of a and b, and 1.36 along c.", "The forces are those of the antiferromagnetic state that was calculated, at 0 K. Its spins then have less symmetry than the crystal, so the fit averages the force constants over their domains, and misses the harmonic forces by 0.8%. Heat that the spins carry is left out, and so is their scattering of phonons. That scattering would lower the lattice's part, above all where the spins are disordered. In our test at 300 K, MnF₂, MnO and MnTe, and NiO and Fe₂O₃ with a U, came out at 0.7 to 1.4 times their measured conductivities, but Cr₂O₃ at 3.4 times.", "The heat capacity is 3.10 MJ/(m³ K). In displacements as large as classical thermal motion's, the cubic forces are 23% of the harmonic ones. The strongest bonds set that figure, which says little of a loosely held atom. Over all the modes, most of which carry little heat, the phonons' widths are on average 9.5% of their frequencies. Four-phonon collisions make 22% of the scattering of those that carry the heat.", "Half of the heat is carried by phonons below 66 cm⁻¹, and nine tenths below 245, in a spectrum that reaches 723 and whose widest gap runs from 458 to 549. Half is carried by free paths of over 4.8 nm, in modes that hold 0.95% of the heat capacity. Half is carried by phonons that are faster than 2.6 km/s, and half by those that live longer than 1.8 ps. These medians follow whichever modes still carry the heat, so more scattering can raise them.", "By frequency, in steps of 100 cm⁻¹ from zero, the shares of the heat are 69, 18, 4, 2, 1 and 2%, with 4% above 600. By branch, counted from the lowest at each wavevector, the first 6 carry 17, 30, 23, 2, 2 and 3%, and the other 24 together 24%.", "These are the 8 modes with the largest shares of the heat on this mesh of 810 wavevectors, each with its number of equivalent wavevectors, its frequency, speed and lifetime, and their joint share: branch 3 at q = (1/9, 0, 0), ×4, 44 cm⁻¹, 6.3 km/s, 6.0 ps, 6.5%; branch 2 at q = (1/9, 0, 0), ×4, 22 cm⁻¹, 3.3 km/s, 19 ps, 5.4%; branch 3 at q = (0, 0, 1/5), ×2, 39 cm⁻¹, 4.9 km/s, 9.5 ps, 3.6%; branch 3 at q = (1/9, 1/9, 0), ×4, 60 cm⁻¹, 5.9 km/s, 3.9 ps, 3.2%; branch 2 at q = (1/9, 0, 1/5), ×8, 31 cm⁻¹, 3.1 km/s, 5.6 ps, 2.7%; branch 1 at q = (1/9, 0, 1/5), ×8, 29 cm⁻¹, 2.6 km/s, 7.3 ps, 2.6%; branch 3 at q = (1/9, 0, 1/5), ×8, 56 cm⁻¹, 5.2 km/s, 1.8 ps, 2.4%; branch 2 at q = (1/9, 1/9, 0), ×4, 35 cm⁻¹, 3.6 km/s, 6.0 ps, 1.8%. The modes nearest Γ also stand for the longer waves that the mesh misses, so their shares, and those of the lowest frequencies, depend on the mesh. The four-phonon rates are sampled at random, so the lifetime and share of a mode that is scattered mostly that way can be far off.", "It would be 21% higher without four-phonon scattering, the same with one isotope of each element, and the same by relaxation times, which treat every collision as resisting the flow. Tunnelling between modes gives 34% of it, or 0.54 W/(m K), which is left out of the shares of the heat above. Our own correction for the longest sound waves, which phono3py's mesh samples poorly, gives 9% of the conductivity. In grains of 100 nm, whose walls scatter every phonon, it is 1.47 W/(m K), or 92% as much. Of the heat in those grains, tunnelling aside, half is carried below 72 cm⁻¹ and nine tenths below 320, and the lowest three branches carry 66%. With the bulk crystal's tunnelling, the conductivity within such a grain is 1.57 W/(m K) along a, 1.57 along b and 1.26 along c. Tunnelling isn't calculated again for the mean values without four-phonon scattering, with one isotope of each element and in grains, but is held at 0.54 W/(m K).", "By the fitted force constants, the lowest optical mode at Γ is 88 cm⁻¹, with 99% of its kinetic energy on O (57% on O2 and 43% on O1); and the lowest mode of the waves that double the cell, at q = (1/2, 1/2, 0), is 66 cm⁻¹, with 53% of its kinetic energy on O (33% on O2 and 20% on O1) and 47% on Sr.", "At 600 K its phonons are strongly damped. Heat then also shifts their frequencies, which is left out, and can change the value by a third or more.", "A separate calculation of its harmonic spectrum, by frozen waves, found no imaginary mode at its own wavevectors.", "The remaining notes are on the crystal's structure and ground state.", "Without a U, the gap in r²SCAN of a compound with moments on an open d shell can be several times too narrow."]}, "run_times": {"this_property": ["Drawing of randomly displaced supercells: 1 s on 4 vCPUs (AMD EPYC).", "r²SCAN single point, 68 runs (spin-polarised): from 21 s (60 atoms, 2×2×2 k-mesh) to 2.1 min (100 atoms, 9 k-points) on 16 vCPUs (AMD EPYC), summing to 53 min.", "PBEsol+U single point, 4 runs (20 atoms, spin-polarised): from 11 s (36 k-points) to 14 s (30 k-points, light settings) on 4 vCPUs (AMD EPYC), summing to 48 s.", "PBEsol+U single point (20 atoms, 150 k-points, spin-polarised): 12 s on 16 vCPUs (AMD EPYC).", "PBEsol+U search for the lowest filling of the orbitals, 2 runs (20 atoms, 16 k-points, spin-polarised, light settings): 8 s each on 4 vCPUs (AMD EPYC).", "PBEsol+U relaxation (20 atoms, 36 k-points, spin-polarised, 5 steps): 11 s on 16 vCPUs (AMD EPYC).", "PBEsol+U single point with band energies, 2 runs (20 atoms, 150 k-points, spin-polarised): 15 s (bands at 42 k-points) and 22 s (bands at 88 k-points) on 16 vCPUs (AMD EPYC).", "PBEsol+U DFPT permittivity and Born charges with their ground state (20 atoms, 72 k-points, 288-point k-mesh for the field's response in a reduced basis, spin-polarised): 4.9 min on 16 vCPUs (AMD EPYC).", "phono3py and FourPhonon, phonon Boltzmann transport with three-phonon scattering and randomly sampled four-phonon processes, after a fit of force constants to given forces (10 atoms, 810 three-phonon q-points): 2.1 min on 16 vCPUs (AMD EPYC).", "Together these used 16 vCPU-hours."]}}